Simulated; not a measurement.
{"formula": "NbIr", "space_group": "P4/mmm", "property": "the elastic constants, and the bulk, shear and Young's moduli", "method": {"name": "small strains, starting from the crystal as relaxed in r²SCAN+D4", "program": "our DFT code", "run_in": "r²SCAN+D4", "as_run": ["Our DFT code strained the relaxed crystal, in r²SCAN+D4."], "in_general": "The cell is strained slightly along each independent direction, its atoms are relaxed, and the elastic constants are read from the stresses, in the ground state's own method and magnetic order. The moduli are Hill's means for a dense polycrystal at 0 K. They say how a perfect crystal gives at first, and nothing of when it yields or breaks. Our DFT code, VASP or ABINIT gives the forces and stresses, and our own scripts fit the constants to them. Outside our DFT code they also relax the atoms, and they correct VASP's stress for its cutoff."}, "notes": ["Our DFT code strained the relaxed crystal, in r²SCAN+D4."], "values": {"bulk_modulus_in_GPa": 281, "shear_modulus_in_GPa": 113, "Young's_modulus_in_GPa": 298}, "structure": {"cell": {"a": 2.855, "c": 3.858}, "sites": [["Nb", "1a", 0, 0, 0], ["Ir", "1d", 0.5, 0.5, 0.5]], "relaxed_in": "r²SCAN+D4", "starting_structure": "a measured one from the Crystallography Open Database"}, "notes_on_the_results": {"notes": ["Elastic constants in GPa (atoms relaxed under strains of about 2%, x along a and y in the plane of a and b): C₁₁ = 462, C₁₂ = 155, C₁₃ = 206, C₃₃ = 480, C₄₄ = 140, C₆₆ = 50.7.", "A polycrystal, by Hill's mean: bulk modulus 281 GPa, shear modulus 113 GPa, Young's modulus 298 GPa, Poisson's ratio 0.32.", "A scan of these strained cells with the program dftd4 found no sharp step in D4."]}, "run_times": {"this_calculation": ["Our DFT code, r²SCAN+D4 relaxation in a fixed cell for the elastic constants, 5 runs (2 atoms, 17,661 k-points, 1 step): 6 to 30 s each on 16 vCPUs, summing to 74 s.", "dftd4, D4 dispersion coefficients under strain (2 atoms): 2 s on 4 vCPUs (Intel Xeon).", "Together these used 20 vCPU-minutes."]}}